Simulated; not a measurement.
{"formula": "Ag2CdF6", "space_group": "P-1", "property": "orbital make-up of the electronic states", "method": {"name": "r²SCAN, with Löwdin's projections of the states", "program": "our DFT code", "known_error": "In our tests on 61 crystals, our DFT code and VASP agreed within 0.05 eV on a centre and 1 point on a share nine times in ten, but another choice of orbitals often changes a share by 10 to 60% of itself, and typically moves a centre by 0.1 eV, or by 0.3 for an early metal's d and 0.7 for a metal's p."}, "notes": ["Our DFT code projects the states on free atoms' orbitals, made orthogonal by Löwdin's method, and our own script averages over energy, so counts and shares are approximate.", "A shell's centre is the mean energy of the middle 80% of its filled states, over all its element's atoms, and its marks are the means around their 10% and 90% points. Its count includes its share of the bonds, so a formally empty shell has one too.", "What a shell has below the lowest energy that is counted, as in the 2s bands of N, O and F, is left out, so its count can be short.", "In our tests against measurement (in arXiv:1505.05245 and arXiv:2007.11150), r²SCAN put the d states of Zn and Cd 1.6 to 3.2 eV too high.", "Energies are from the valence-band top, and states are counted down to −12 eV, or −17 for Cd 4d. A shell may have gaps between its marks, so its centre is a mean and needn't be a level. Weight in a distant band can pull a mark far out, and the centre too.", "The shares of the highest filled and the lowest empty state are means over any states that are degenerate with them. Those within 0.3 eV can differ, since a flatter band nearby can outweigh that state.", "The rest of the states lies in shells that aren't named, such as most elements' outer s, or in no orbital, as between the atoms. Most metals' empty p shells aren't projected on, so their neighbours' counts and shares take in part of that weight.", "The remaining notes are on the crystal's structure and ground state.", "r²SCAN can choose the wrong magnetic order, or give one to a crystal that really has none."], "caution": "The crystal's structure or ground state is in some doubt; see the notes after the results.", "values": {"filled_shells": {"Ag 4d": {"electrons_per_atom": 9.3, "centre_eV": -2.08, "lower_mark_eV": -4.6, "upper_mark_eV": -0.4}, "Cd 4d": {"electrons_per_atom": 10.0, "centre_eV": -5.82, "lower_mark_eV": -6.3, "upper_mark_eV": -3.5}, "F 2p": {"electrons_per_atom": 5.7, "centre_eV": -2.99, "lower_mark_eV": -5.0, "upper_mark_eV": -0.9}}, "shares_within_0.3_eV_of_the_valence_band_top_percent": {"Ag 4d": 51, "F 2p": 46, "the rest": 2}, "shares_within_0.3_eV_of_the_conduction_band_bottom_percent": {"Ag 4d": 59, "F 2p": 39, "the rest": 2}, "shares_of_the_highest_filled_state_percent": {"Ag 4d": 54, "F 2p": 43, "the rest": 2}, "shares_of_the_lowest_empty_state_percent": {"Ag 4d": 60, "F 2p": 38, "the rest": 2}}, "structure": {"cell": {"a": 3.915, "b": 5.48, "c": 6.228, "alpha": 104.42, "beta": 105.38, "gamma": 98.21}, "sites": [["Ag", "2i", 0.3501, 0.3338, 0.6688], ["Cd", "1a", 0, 0, 0], ["F", "2i", 0.1305, 0.8883, 0.3332], ["F", "2i", 0.1932, 0.3894, 0.3284], ["F", "2i", 0.4704, 0.7584, 0.0123]], "relaxed_in": "r²SCAN", "starting_structure": "a calculated one from the Alexandria database"}, "ground_state": {"method": "r²SCAN", "program": "our DFT code", "energy_above_hull_meV_per_atom": 48, "magnetic_order": "antiferromagnetic"}, "notes_on_the_results": {"notes": ["The remaining notes are on the crystal's structure and ground state.", "The crystal's relaxation began in space group C2/m with 9 atoms in the primitive cell, and didn't keep that symmetry.", "A non-collinear magnetic order, of which none was calculated, is likely to be lower.", "Without a U, the gap in r²SCAN of a compound with moments on an open d shell can be several times too narrow."]}, "run_times": {"this_property": ["Our DFT code, r²SCAN single point with density of states (18 atoms, 105 k-points, 900-point k-mesh for the density of states, spin-polarised): 6.0 min on 16 vCPUs (Intel Xeon)."]}}